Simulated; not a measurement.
{"formula": "Dy6Mn23", "space_group": "Fm-3m", "property": "magnetic ground state among collinear orders", "method": {"name": "r²SCAN", "program": "our DFT code", "known_error": "On metals of V to Ni other than oxides and halides in our tests, it told rightly whether a magnet has a net moment or is an antiferromagnet in 82 of 96, made strong magnets' net moments 14% too large on average, and gave moments to 13 of 22 that have no magnetic order. Its competing phases and elements may have used any of our builds. Put on one zero, their energies agreed within 0.13 meV per atom in nine of ten, but about one magnetic run in fifty ended in another state."}, "notes": ["The moments are spins alone, and a site's is that within a sphere whose radius is about 0.4 of its atom's shortest bond.", "A label such as Mn1 counts that element's sites, in the structure's order.", "The polarisation is averaged over about 0.1 eV.", "Moments that are too large can reverse the polarisation's sign, as they do in iron.", "Dy is calculated as trivalent, with its 4f electrons held in the core, so their moment and levels are left out. Its PAW file is pslibrary's, regenerated with an added f projector that was set by agreement with VASP.", "In our tests r²SCAN made most magnetic metals' net moments too large, a few by over half. A weak moment can be several times too large, and even a large one may not be real.", "r²SCAN's large moments on Mn made several metals' volumes over 5% too large in our tests."], "caution": "Some of these results are doubtful; see the notes after them.", "structure": {"cell": {"a": 12.717}, "sites": [["Dy", "24e", 0.2958, 0, 0], ["Mn", "4a", 0, 0, 0], ["Mn", "24d", 0, 0.25, 0.25], ["Mn", "32f", 0.1198, 0.1198, 0.1198], ["Mn", "32f", 0.3223, 0.3223, 0.3223]], "relaxed_in": "r²SCAN", "starting_structure": "a calculated one from the Materials Project"}, "values": {"magnetic_order_without_4f_moments": "ferrimagnetic", "kind_of_order_is_decided_in_this_method": true, "net_moment_without_4f_moments_μB_per_formula_unit": 34.89, "magnetisation_without_4f_moments_T": 0.79, "site_moments_without_4f_moments_μB": {"Dy": 0.13, "Mn1": -3.49, "Mn2": -3.66, "Mn3": 3.83, "Mn4": 3.33}, "spin_polarisation_at_fermi_level_percent_without_4f_moments": 82, "list_of_orders": [{"order": "the ground state's order (spins opposed in all of the Mn2–Mn4 pairs at 2.61 Å, all of the Mn1–Mn3 pairs at 2.64 Å and none of the Mn3–Mn3 pairs at 3.05 Å)", "energy_meV_per_magnetic_atom": 0}, {"order": "spins opposed in all of the Mn2–Mn4 pairs at 2.61 Å, none of the Mn1–Mn3 pairs at 2.64 Å and none of the Mn3–Mn3 pairs at 3.05 Å", "energy_meV_per_magnetic_atom": 44}, {"order": "spins opposed in all of the Mn2–Mn4 pairs at 2.61 Å, half of the Mn1–Mn3 pairs at 2.64 Å and all of the Mn3–Mn3 pairs at 3.05 Å", "energy_meV_per_magnetic_atom": 46}]}, "measured": ["The measured magnetic order is ferrimagnetic, from the saturation moment (DeSavage et al., Journal of Applied Physics, 1965). The calculation holds the 4f electrons of Dy in the core, and so leaves out their moments.", "A real order can be non-collinear, or repeat over a longer distance than any of the few arrangements that are calculated."], "ground_state": {"method": "r²SCAN", "program": "our DFT code", "energy_above_hull_meV_per_atom": 0}, "notes_on_the_results": {"notes": ["By their coarse meshes of k-points, the list's energies can be several meV off.", "Spins are opposed in all of the Mn2–Mn4 pairs at 2.61 Å and in all of the Mn1–Mn3 pairs at 2.64 Å.", "This is the lowest state found from 80 collinear starts. The list's distances and energies, per Mn, are from rougher runs with fewer k-points, on the structure relaxed from parallel spins. Some spins of a parallel start turned over by themselves, so there is no relaxed parallel state to compare with. The list leaves out further states, from +54 up.", "It isn't a half-metal: the minority spin has a gap of 0.06 eV, but the Fermi level lies 0.10 eV above it."]}}